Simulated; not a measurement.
{"reaction": "Ir(Me-amd)(C2H4)2 + NH3 → Ir(NH2)(C2H4)2 + HMe-amd", "what": "Exchange of Me-amd in (N,N'-dimethylacetamidinato)bis(ethylene)iridium with NH3, in the gas", "ligands": {"Me-amd": "N,N'-dimethylacetamidinato", "C2H4": "ethylene", "NH2": "amido"}, "about": "Each species is calculated as one uncharged molecule in vacuum, in its lowest form found, whatever its form in a real solid, liquid or vapour. Molecules are chosen to fill series, and some have never been made.", "series": ["Exchange of X in Ir(C2H4)2X with NH3, in the gas"], "method": {"program": "The DFT code, in Gaussian basis sets, with all electrons and scalar relativity (X2C).", "structures": "Shapes, conformers and spins were searched with the learned potential OrbMol-v2. The lowest few of each spin were then relaxed in PBE0-D3(BJ), which also gave the harmonic vibrations. That used x2c-TZVPPall on C and H, and the energies' basis on other atoms.", "energies": "Single points on those structures, each with a search for lower electronic states, in x2c-TZVPPall (quadruple zeta from K on) with added diffuse functions, and with no counterpoise correction. Open shells are unrestricted, and so is a singlet where that lowers it. Each species has the spin that is lowest in ωB97M-V, which is the main method. ωB97M(2) is a double hybrid. Its second-order term can fail badly for a partly filled d shell, above all in the first row.", "CCSD(T)": "On restricted Hartree–Fock orbitals, in x2c-TZVPPall, plus MP2's change on going to x2c-QZVPPall with added diffuse functions. Hf to Hg instead have cc-pwCVTZ-PP and cc-pwCVQZ-PP, with core potentials. The valence is correlated, with any shells just under it, and the rest is frozen. It isn't extrapolated to a complete basis.", "thermal_terms": "An ideal gas at 1 bar, of rigid rotors with PBE0-D3(BJ)'s unscaled harmonic vibrations. The entropy of modes under about 100 cm⁻¹ is damped by Grimme's formula. Only one conformer counts, so entropies and free energies of floppy molecules are rough. All the methods share these terms, and the spin–orbit shift.", "charges_and_bond_orders": "Intrinsic charges and spin populations come from the DFT code's own form of intrinsic atomic orbitals, and bond orders are Wiberg–Mayer indices in similar orbitals.", "spin_orbit_coupling": "Its shift is that of self-consistent two-component PBE0, in a triple-zeta basis with spin–orbit core potentials on heavy atoms. A light degenerate radical has its first-order lowering instead, and a free F, Cl or Br atom has its hydride's shift plus that lowering (an atom's from the DFT code's built-in PBE atom)."}, "check_against_measurements": "This reaction counts as unchecked, as the check had too few cases like it. On 30 measured exchange enthalpies (nearly all the mean, per ligand, of replacing all of a centre's halides, methyls or hydrides with HF or water), ωB97M-V is off by a mean of 5 kJ/mol (11%), and passes the marks that were set beforehand.", "check_of_the_search": "Of 139 random reactions that were searched again, with 2.5 times the effort and other random starts, 0 of 263 species and 2 of 32 saddles came out over 4 kJ/mol lower. The largest fall in a barrier was 41 kJ/mol (13%). The reaction enthalpies moved by a mean of 0.1 kJ/mol (0.04%). That leaves out 1 whose repeat hadn't ended.", "products_less_reactants": {"enthalpy_at_298_K_kJ_per_mol": {"ωB97M-V": 140.8, "PBE0-D3(BJ)": 135.9, "r²SCAN-D4": 133.5, "ωB97M(2)": 154.2, "CCSD(T)": 148.1}, "agreement": "The 5 values agree on its sign. They span 21 kJ/mol, or 15% of ωB97M-V's.", "its_parts_kJ_per_mol": {"ωB97M-V electronic energy": 142.0, "spin–orbit shift": -1.6, "PBE0-D3(BJ) zero-point energy": 4.6, "heating to 298 K": -4.2}, "PBE0-D3(BJ)_entropy_at_298_K_J_per_mol_K": 36, "ωB97M-V_Gibbs_energy_at_1_bar_kJ_per_mol": {"298 K": 130, "500 K": 120, "700 K": 110}, "D3(BJ)_dispersion's_part_of_PBE0's_value_kJ_per_mol": 14.1}, "barrier": {"path": "One step, in the reactant's spin, in which one molecule of the co-reactant binds to the centre, and passes a hydrogen to the leaving ligand's donor atom. No other mechanism was searched, and one may be faster. Any complex of the two reactants isn't calculated here. Where a Lewis acid meets a base such as NH3 or H2O, the barrier from their complex can be higher by 100 kJ/mol or more.", "search": "It's the lowest found in 32 tries with the learned potential OrbMol-v2, refined in PBE0-D3(BJ). Only the potential's own saddle, which lies close by, was followed downhill to both sides.", "check_against_measurements": "This kind of step is unchecked, as the check had no such case. A check on 9 measured activation energies (of β-hydride elimination from alkyls of B, Al and Ga, and of the decay of SiH4, Si2H6 and GeH4) missed its marks, as only 5 gave a saddle in PBE0. With ωB97M-V added for such saddles, 9 of the same cases give one, and ωB97M-V is off by a mean of 10 kJ/mol (6.3%), and most on Si2H6, whose saddle lies under its products. Its changes between like molecules are 83% off, and too few are clear for a verdict.", "notes": ["The saddle lies below the separate reactants, which first bind to each other.", "In enthalpy the saddle lies below the separate products, so parting those takes more than this barrier."], "from_the_separate_reactants_to_the_saddle_without_tunnelling": {"enthalpy_at_298_K_kJ_per_mol": {"ωB97M-V": -7.7, "PBE0-D3(BJ)": -17.3, "r²SCAN-D4": -20.7, "ωB97M(2)": -7.2, "CCSD(T)": -7.1}, "agreement": "The 5 values agree on its sign. They span 14 kJ/mol, or 177% of ωB97M-V's.", "its_parts_kJ_per_mol": {"ωB97M-V electronic energy": -3.8, "spin–orbit shift": -0.2, "PBE0-D3(BJ) zero-point energy": 4.2, "heating to 298 K": -7.9}, "PBE0-D3(BJ)_entropy_at_298_K_J_per_mol_K": -183, "ωB97M-V_Gibbs_energy_at_1_bar_kJ_per_mol": {"298 K": 47, "500 K": 82, "700 K": 116}, "D3(BJ)_dispersion's_part_of_PBE0's_value_kJ_per_mol": -12.4}, "saddle_in_PBE0-D3(BJ)": {"imaginary_wavenumber_cm⁻¹": 1042, "breaking": [{"bond": "N–H", "length_Å": 1.268, "order": 0.46}, {"bond": "Ir–N", "length_Å": 3.243, "order": 0.0}], "forming": [{"bond": "N–H", "length_Å": 1.283, "order": 0.42}, {"bond": "Ir–N", "length_Å": 2.07, "order": 0.49}], "moving_hydrogen's_intrinsic_charge_e": 0.29, "centre's_intrinsic_charge_e": 0.71, "atoms_Å": "Ir 0.000 0.000 0.000; C -3.229 0.282 -3.311; N -2.322 0.466 -2.216; C -2.678 0.974 -1.062; C -4.097 1.427 -0.846; N -1.786 1.095 -0.075; C -2.178 1.868 1.086; H -4.005 -0.467 -3.105; H -2.661 -0.080 -4.170; H -3.732 1.206 -3.621; H -4.191 2.499 -1.037; H -4.425 1.242 0.175; H -4.771 0.911 -1.526; H -2.719 1.282 1.840; H -2.803 2.723 0.821; H -1.286 2.270 1.562; C 1.368 -1.583 -0.120; C 2.066 -0.365 -0.007; H 1.329 -2.260 0.729; H 1.297 -2.090 -1.079; H 2.525 0.082 -0.884; H 2.557 -0.100 0.923; C 0.137 -0.071 2.113; C -0.826 -0.989 1.664; H 1.103 -0.438 2.449; H -0.161 0.856 2.591; H -1.883 -0.760 1.751; H -0.608 -2.052 1.653; N 0.186 0.409 -2.021; H -1.048 0.331 -2.299; H 0.848 -0.179 -2.513; H 0.452 1.373 -2.193"}}, "rates": {"method": "Transition-state theory for this one path, with no tunnelling or recrossing, for a free precursor molecule in 100 Pa of the co-reactant. It's capped where the step or its reverse would outrun the collisions of hard spheres 5 Å across. Where the two bind by over about 90 kJ/mol, most of the precursor can be held as their complex, and reacts more slowly than this. It's the forward rate alone, in the high-pressure limit, so a small molecule at a reactor's pressure can be far slower, and a surface far faster. The rates aren't checked against measurements, and an error of 10 kJ/mol changes one 8-fold at 300 °C. The methods share their entropies, whose error can be tenfold too, and isn't in the spread.", "200 °C": {"log10_of_the_rate_per_s": {"ωB97M-V": -6.8, "PBE0-D3(BJ)": -6.2, "r²SCAN-D4": -6.0, "ωB97M(2)": -8.3, "CCSD(T)": -7.6}, "spread_across_methods_in_powers_of_ten": 2.3, "in_ωB97M-V": {"set_by": "the products' parting", "ΔH_kJ_per_mol": 140, "log10_of_the_prefactor_of_exp(−ΔH/RT)_per_s": 8.7}}, "300 °C": {"log10_of_the_rate_per_s": {"ωB97M-V": -4.0, "PBE0-D3(BJ)": -3.6, "r²SCAN-D4": -3.4, "ωB97M(2)": -5.2, "CCSD(T)": -4.7}, "spread_across_methods_in_powers_of_ten": 1.9, "in_ωB97M-V": {"set_by": "the products' parting", "ΔH_kJ_per_mol": 140, "log10_of_the_prefactor_of_exp(−ΔH/RT)_per_s": 8.7}}, "400 °C": {"log10_of_the_rate_per_s": {"ωB97M-V": -2.1, "PBE0-D3(BJ)": -1.7, "r²SCAN-D4": -1.5, "ωB97M(2)": -3.1, "CCSD(T)": -2.6}, "spread_across_methods_in_powers_of_ten": 1.6, "in_ωB97M-V": {"set_by": "the products' parting", "ΔH_kJ_per_mol": 140, "log10_of_the_prefactor_of_exp(−ΔH/RT)_per_s": 8.8}}}, "species": [{"species": "Ir(Me-amd)(C2H4)2", "name": "(N,N'-dimethylacetamidinato)bis(ethylene)iridium", "formula": "C8H17IrN2", "spin": "singlet", "spins_tried": ["singlet", "triplet"], "starts_relaxed": {"by the learned potential": 38, "by DFT, until clearly higher": 2}, "in_PBE0-D3(BJ)": {"bonds_to_the_centre": [{"ligand": "Me-amd", "count": 1, "binds": "by 2 of its 2 possible donor atoms", "distances_Å": {"Ir–N": [2.064, 2.071]}, "sum_of_those_bonds'_orders": 0.88, "ligand's_intrinsic_charge_e": -0.32}, {"ligand": "C2H4", "count": 2, "binds": "by 2 of its 2 possible donor atoms", "distances_Å": {"Ir–C": [2.095, 2.096]}, "sum_of_those_bonds'_orders": 1.22, "ligand's_intrinsic_charge_e": -0.2}], "angles_degrees": {"C2H4–Ir–C2H4": [95], "C2H4–Ir–N": [101, 164, 165], "N–Ir–N": [64]}, "centre's_charge_e": {"intrinsic": 0.72, "Bader": 0.75}, "dipole_moment_D": 3.35, "highest_filled_level_eV": -5.46, "orbital_gap_eV": 4.57, "zero_point_energy_kJ_per_mol": 631.6, "entropy_at_298_K_J_per_mol_K": 510, "strongest_harmonic_infrared_bands_[cm⁻¹,km/mol]": [[1271, 96], [1430, 94], [1568, 102], [1581, 172], [2996, 198]], "atoms_Å": "Ir 0.000 0.000 0.000; C -1.514 -0.171 -2.899; N -1.439 0.073 -1.487; C -2.077 1.057 -0.869; C -3.083 1.965 -1.489; N -1.671 1.146 0.393; C -2.076 2.196 1.278; H -2.537 -0.389 -3.223; H -0.910 -1.047 -3.136; H -1.134 0.663 -3.503; H -2.692 2.984 -1.526; H -3.990 1.988 -0.882; H -3.340 1.652 -2.498; H -3.164 2.318 1.298; H -1.634 3.168 1.020; H -1.759 1.950 2.292; C 0.944 -1.751 -0.658; C 1.717 -0.631 -1.023; H 1.273 -2.409 0.139; H 0.310 -2.238 -1.395; H 1.707 -0.265 -2.046; H 2.646 -0.428 -0.497; C 1.253 0.898 1.412; C 0.846 -0.365 1.886; H 2.272 1.049 1.072; H 0.780 1.798 1.798; H 0.065 -0.448 2.637; H 1.559 -1.184 1.903"}}, {"species": "NH3", "name": "ammonia", "formula": "H3N", "smiles": "N", "spin": "singlet"}, {"species": "Ir(NH2)(C2H4)2", "name": "amidobis(ethylene)iridium", "formula": "C4H10IrN", "spin": "singlet", "spins_tried": ["singlet", "triplet"], "starts_relaxed": {"by the learned potential": 38, "by DFT, until clearly higher": 4}, "in_PBE0-D3(BJ)": {"bonds_to_the_centre": [{"ligand": "NH2", "count": 1, "distances_Å": {"Ir–N": 1.912}, "bond_order": 0.84, "relaxed_force_constant_N_per_m": 368, "ligand's_intrinsic_charge_e": -0.34}, {"ligand": "C2H4", "count": 1, "binds": "by 2 of its 2 possible donor atoms", "distances_Å": {"Ir–C": [2.078, 2.13]}, "sum_of_those_bonds'_orders": 1.13, "ligand's_intrinsic_charge_e": -0.33}, {"ligand": "C2H4", "count": 1, "binds": "by 2 of its 2 possible donor atoms", "distances_Å": {"Ir–C": [2.045, 2.08]}, "sum_of_those_bonds'_orders": 1.45, "ligand's_intrinsic_charge_e": -0.08}], "angles_degrees": {"C2H4–Ir–C2H4": [101], "C2H4–Ir–N": [99, 159]}, "centre's_charge_e": {"intrinsic": 0.75, "Bader": 0.67}, "dipole_moment_D": 0.98, "highest_filled_level_eV": -6.07, "orbital_gap_eV": 4.45, "zero_point_energy_kJ_per_mol": 354.1, "entropy_at_298_K_J_per_mol_K": 378, "strongest_harmonic_infrared_bands_[cm⁻¹,km/mol]": [[501, 20], [648, 71], [668, 89], [1234, 52], [3102, 26]], "atoms_Å": "Ir 0.000 0.000 0.000; N 1.134 0.053 1.538; H 1.475 -0.757 2.043; H 1.202 0.866 2.138; C 0.136 0.231 -2.061; C -1.236 0.141 -1.729; H 0.559 1.211 -2.288; H 0.652 -0.594 -2.542; H -1.778 -0.772 -1.956; H -1.851 1.035 -1.736; C -1.770 -0.718 0.824; C -0.873 -1.783 0.493; H -1.843 -0.411 1.864; H -2.676 -0.561 0.255; H -1.075 -2.412 -0.369; H -0.337 -2.294 1.289"}}, {"species": "HMe-amd", "name": "N,N'-dimethylacetamidine", "formula": "C4H10N2", "smiles": "CN=C(C)NC", "spin": "singlet"}], "run_times": ["search over shapes, conformers and spins, with the learned potential OrbMol-v2, 4 runs (4 to 28 atoms): 11 to 401 s each on 4 vCPUs (AMD EPYC).", "PBE0-D3(BJ) relaxations and vibrations, in the DFT code (28 atoms): 316 s on 16 vCPUs (AMD EPYC).", "single points in four functionals, with PBE0's charges and bond orders, in the DFT code, 2 runs (28 to 32 atoms): 317 to 344 s each on 16 vCPUs (AMD EPYC).", "PBE0-D3(BJ) relaxations and vibrations, in the DFT code, 2 runs (4 to 16 atoms): 7 to 44 s each on 4 vCPUs (AMD EPYC).", "single points in four functionals, with PBE0's charges and bond orders, in the DFT code, 2 runs (4 to 16 atoms): 15 to 51 s each on 4 vCPUs (AMD EPYC).", "PBE0-D3(BJ) relaxations and vibrations, in the DFT code (16 atoms): 595 s on 8 vCPUs (AMD EPYC).", "single points in four functionals, with PBE0's charges and bond orders, in the DFT code (16 atoms): 319 s on 8 vCPUs (AMD EPYC).", "PBE0 single points without and with spin–orbit coupling, in the DFT code (28 atoms): 25 s on 8 vCPUs (AMD EPYC).", "CCSD(T) in a triple-zeta basis, and MP2 in a quadruple-zeta one, in the DFT code (28 atoms): 55 s on one H200.", "PBE0 single points without and with spin–orbit coupling, in the DFT code, 3 runs (4 to 16 atoms): 3 to 17 s each on 4 vCPUs (AMD EPYC).", "CCSD(T) in a triple-zeta basis, and MP2 in a quadruple-zeta one, in the DFT code (4 atoms): 3 s on 4 vCPUs (AMD EPYC).", "CCSD(T) in a triple-zeta basis, and MP2 in a quadruple-zeta one, in the DFT code, 2 runs (16 atoms): 42 to 243 s each on 16 vCPUs (AMD EPYC).", "search for the saddle point, with the learned potential OrbMol-v2 (32 atoms): 1,030 s on 4 vCPUs (AMD EPYC).", "PBE0-D3(BJ) saddle search and vibrations, in the DFT code (32 atoms): 268 s on 16 vCPUs (AMD EPYC).", "PBE0 single points without and with spin–orbit coupling, in the DFT code (32 atoms): 42 s on 16 vCPUs (AMD EPYC).", "CCSD(T) in a triple-zeta basis, and MP2 in a quadruple-zeta one, in the DFT code (32 atoms): 108 s on one H100."]}